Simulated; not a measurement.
{"formula": "NbZnAl2", "space_group": "P4/mmm", "property": "orbital make-up of the electronic states", "method": {"name": "r²SCAN, with Löwdin's projections of the states", "program": "our DFT code", "known_error": "In our tests on 61 crystals, our DFT code and VASP agreed within 0.05 eV on a centre and 1 point on a share nine times in ten, but another choice of orbitals often changes a share by 10 to 60% of itself, and typically moves a centre by 0.1 eV, or by 0.3 for an early metal's d and 0.7 for a metal's p."}, "notes": ["Our DFT code projects the states on free atoms' orbitals, made orthogonal by Löwdin's method, and our own script averages over energy, so counts and shares are approximate.", "A shell's centre is the mean energy of the middle 80% of its filled states, over all its element's atoms, and its marks are the means around their 10% and 90% points. Its count includes its share of the bonds, so a formally empty shell has one too.", "In our tests against measurement (in arXiv:1505.05245 and arXiv:2007.11150), r²SCAN put the d states of Zn and Cd 1.6 to 3.2 eV too high.", "Energies are from the Fermi level, and states are counted down to −17 eV. A shell may have gaps between its marks, so its centre is a mean and needn't be a level. Weight in a distant band can pull a mark far out, and the centre too.", "Densities of states are of both spins, and are converged to about 5%, except beside narrow peaks and in dips. Those at the Fermi level are averaged over about 0.1 eV, so beside a steep edge they take in its tail.", "The rest of the states lies in shells that aren't named, such as most elements' outer s, or in no orbital, as between the atoms. Most metals' empty p shells aren't projected on, so their neighbours' counts and shares take in part of that weight."], "structure": {"cell": {"a": 3.981, "c": 3.863}, "sites": [["Nb", "1a", 0, 0, 0], ["Zn", "1c", 0.5, 0.5, 0], ["Al", "2e", 0, 0.5, 0.5]], "relaxed_in": "r²SCAN", "starting_structure": "a calculated one, made by putting other elements into a structure from the Materials Project or the Crystallography Open Database and relaxing it with the learned potential PET-OMat"}, "values": {"filled_shells": {"Nb 4d": {"electrons_per_atom": 4.9, "centre_eV": -2.85, "lower_mark_eV": -6.1, "upper_mark_eV": -0.8}, "Zn 3d": {"electrons_per_atom": 9.9, "centre_eV": -8.19, "lower_mark_eV": -8.4, "upper_mark_eV": -7.8}, "Al 3p": {"electrons_per_atom": 2.3, "centre_eV": -4.38, "lower_mark_eV": -8.5, "upper_mark_eV": -1.6}}, "states_at_the_fermi_level_per_eV_per_atom": 0.37, "mean_states_per_eV_per_atom_in_ranges_from_the_fermi_level": {"−1.5 to 0 eV": 0.27, "−0.3 to 0 eV": 0.32, "0 to 0.3 eV": 0.46, "0 to 1.5 eV": 0.64}, "shares_at_the_fermi_level_percent": {"Nb 4d": 55, "Al 3p": 28, "Zn 3d": 1, "the rest": 17}, "states_at_the_fermi_level_per_eV_per_atom_of_its_element": {"Nb 4d": 0.8, "Zn 3d": 0.013, "Al 3p": 0.2}}, "ground_state": {"method": "r²SCAN", "program": "our DFT code", "energy_above_hull_meV_per_atom": 69, "magnetic_order": "none"}, "notes_on_the_results": {"notes": ["Within 1.5 eV of the Fermi level the density of states, per eV and atom and averaged over about 0.1 eV, is highest (0.94) at +0.95 eV. Within 1.5 eV of the Fermi level it is lowest (0.17) at −0.70 eV."]}, "run_times": {"this_property": ["Our DFT code, r²SCAN single point with density of states (4 atoms, 9×9×9 k-mesh, 17×17×17 k-mesh for the density of states): 11 s on 4 vCPUs (AMD EPYC)."]}}